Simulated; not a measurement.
{"formula": "Cs2LiInCl6", "space_group": "R-3m", "property": "large polarons", "method": {"name": "r²SCAN+rVV10, by Fröhlich's model and Feynman's solution of it, from the band masses, the Born charges and the vibrations at Γ, with the response to a field in r²SCAN", "program": "dft", "known_error": "In our tests on six simple semiconductors and halides, the electrons' coupling lay within 20% of the value that follows from measurements in five (listed by Devreese, arXiv:cond-mat/0004497) and was half of it in CuCl (whose measured phonon we took from memory), and holes, edges of d or f bands and compounds of Pb, Bi or Po weren't tested."}, "notes": ["Spin–orbit coupling is left out. Where an edge is made of the levels of In, other than s levels, it can change that carrier's mass severalfold, and the other values change with the mass.", "Masses are in electron masses, at the polar phonons' energy from each band edge, and α is the Fröhlich coupling. The model leaves out short-range forces, which can trap a carrier whatever its α.", "The remaining notes are on the crystal's structure and ground state.", "The gap of a halide in r²SCAN+rVV10 is typically 25 to 35% too narrow, by our tests."], "caution": "Some of these results are doubtful; see the notes after them.", "structure": {"cell": {"a": 7.253, "c": 35.947}, "sites": [["Cs", "6c", 0, 0, 0.1261], ["Cs", "6c", 0, 0, 0.2901], ["Li", "6c", 0, 0, 0.4119], ["In", "3a", 0, 0, 0], ["In", "3b", 0, 0, 0.5], ["Cl", "18h", 0.1604, 0.8396, 0.4579], ["Cl", "18h", 0.1639, 0.8361, 0.0405]], "relaxed_in": "r²SCAN+rVV10", "starting_structure": "a measured one from the Crystallography Open Database"}, "values": {"electron_frohlich_coupling": 4.8, "electron_polaron_binding_meV": 137, "electron_polaron_mass_m_e": null, "hole_frohlich_coupling": 6.67, "hole_polaron_binding_meV": null, "hole_polaron_mass_m_e": null, "mean_longitudinal_polar_phonon_meV": 26}, "ground_state": {"method": "r²SCAN+rVV10", "program": "dft", "energy_above_hull_meV_per_atom": 0, "magnetic_order": "none"}, "notes_on_the_results": {"notes": ["ε∞ is 2.92 and ε₀ is 7.62, and 1/ε∞ − 1/ε₀, as a mean over directions, is 0.211. The longitudinal polar modes that screen most lie between 15 and 38 meV.", "Electrons, at Γ: the conductivity mass is 0.88, and α uses ⟨√m⟩² = 0.95. Summed over the polar modes, α is 4.80, and with a mean phonon of 27 meV the length √(ħ/2mω) is 12.3 Å. The polaron is bound by 137 meV, and its mass is 3.8. With the band's anisotropy, the coupling adds to the polaron's mass, to first order, as α = 5.53 would in a round band. By direction and band, the masses run from about 0.61 to 3.7 or more, so one mass stands for them only roughly. The polaron's mass counts as no value, since at so strong a coupling it rises steeply with any error in α, and the carrier may trap itself.", "Holes, at Γ: the conductivity mass is 2.0, and α uses ⟨√m⟩² = 1.8. Summed over the polar modes, α is 6.67, and with a mean phonon of 26 meV the length √(ħ/2mω) is 8.9 Å. The polaron is bound by 202 meV, and its mass is 23. The polaron's binding and mass count as no value, since so strongly coupled a carrier may well trap itself and hop, which a large polaron's model doesn't describe.", "Each band within 0.12 eV of an edge is calculated out to 0.4 Å⁻¹ from it, and interpolated smoothly between the calculated directions. The conductivity mass is from the carriers' mean squared speed in those bands, by Boltzmann's weights. Their kT is set to two fifths of the phonons' energy, so that a parabolic band's current would be carried at that energy.", "For the coupling and the range of masses, a band is taken as a parabola in each direction, which understates α and the polaron's mass where it flattens further out. Where it doesn't reach the phonons' energy, the parabola is fitted where it comes nearest to that, and is rough. In the coupling, a split-off band counts by its Boltzmann factor at 300 K, or is left out if it's over 0.04 eV away and flat in some direction. A polaron's mass is the conductivity mass times the factor that Feynman's whole solution gives for the ellipsoid that best fits its band.", "The remaining notes are on the crystal's structure and ground state.", "Learned potentials relaxed some other structures of this formula and put them higher, and DFT didn't calculate them, so one may still be lower."]}, "run_times": {"this_property": ["r²SCAN+rVV10 finite-difference Γ-point phonons with their ground state (20 atoms, 25 k-points): 70 s on 16 vCPUs (AMD EPYC).", "r²SCAN DFPT permittivity and Born charges with their ground state (20 atoms, 25 k-points, further k-points of its own for the field's response): 14 s on 16 vCPUs (AMD EPYC).", "r²SCAN+rVV10 single point with band energies (20 atoms, 25 k-points, bands at 56 k-points): 13 s on 16 vCPUs (AMD EPYC).", "Together these used 26 vCPU-minutes."]}}